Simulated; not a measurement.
{"formula": "Mg4Te3S", "space_group": "Pmn2_1", "property": "Bader charges", "method": {"name": "r²SCAN+rVV10, with Bader's analysis of the density", "program": "our DFT code", "known_error": "In our tests on over 100 crystals, our DFT code's and VASP's mean charges of an element differed by 0.01 e in the median, and by about 0.3 e at most, in perchlorates, where our DFT code's match a calculation with all the electrons."}, "notes": ["A Bader charge is not an oxidation state: in a salt it's usually smaller, and in an alloy it also counts how the atoms share the space.", "Our own script averages the atoms' charges, and gives any maximum of the density on a bond between two like atoms of a non-metal or metalloid to those atoms.", "The values leave out spin–orbit coupling.", "The remaining notes are on the crystal's structure and ground state.", "The gap in r²SCAN+rVV10 is typically 20 to 30% too narrow, by our tests.", "With spin–orbit coupling a gap in r²SCAN+rVV10 is usually too narrow, so it needn't be nearer the real one than the gap without."], "caution": "The crystal's structure or ground state is in some doubt; see the notes after the results.", "structure": {"cell": {"a": 8.837, "b": 7.648, "c": 7.172}, "sites": [["Mg", "2a", 0, 0.1335, 0], ["Mg", "2a", 0, 0.8259, 0.4546], ["Mg", "4b", 0.2308, 0.6783, 0.0009], ["Te", "2a", 0, 0.1581, 0.6114], ["Te", "4b", 0.2481, 0.3301, 0.1127], ["S", "2a", 0, 0.8285, 0.1112]], "relaxed_in": "r²SCAN+rVV10", "starting_structure": "a calculated one from the Alexandria database"}, "values": {"mean_charges_e": {"Mg": 1.63, "Te": -1.6, "S": -1.71}, "mean_basin_volumes_Å3": {"Mg": 7.3, "Te": 57.0, "S": 42.3}}, "ground_state": {"method": "r²SCAN+rVV10", "program": "our DFT code", "energy_above_hull_meV_per_atom": 28, "magnetic_order": "none"}, "notes_on_the_results": {"notes": ["The remaining notes are on the crystal's structure and ground state.", "Learned potentials relaxed some other structures of this formula and put them higher, and DFT didn't calculate them, so one may still be lower."]}, "run_times": {"this_property": ["Our DFT code, r²SCAN+rVV10 single point with Bader charges (16 atoms, 96 k-points): 18 s on 16 vCPUs (AMD EPYC)."]}}